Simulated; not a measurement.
{"formula": "C17H11LaO11", "space_group": "P-1", "property": "one free layer's structure and bands, and the energy to peel it off the crystal", "method": {"name": "r²SCAN+rVV10, with HSE06 for the gap that is marked so", "program": "dft", "known_error": "In our tests its exfoliation energies lay within the wide scatter of measurements for three crystals and 35% under the one measurement for a fourth, the gaps of 11 monolayers were on average a fifth narrower than tunnelling spectra give on a substrate (which itself narrows them), and the ionisation energies of three dichalcogenides were within 0.15 eV of the usual values on a substrate, so that with the narrow gaps their affinities came out 0.4 to 0.6 eV too large, while wide-gap BN's ionisation energy was 1.5 eV too small. Those tests were all without HSE06."}, "notes": ["Energies are for each Å² that the layer has in the crystal.", "The layers touch through hydrogen atoms and may be held by hydrogen bonds, which hold none of the crystals in our tests.", "Here k is in the reciprocal vectors of the layer's cell.", "The layer's values leave out spin–orbit coupling.", "The shortest contact between the crystal's layers is H–O.", "The layer was relaxed with about 14 Å of vacuum between its images, keeping its symmetry, and wasn't tested for distortions or unstable vibrations. Its cell is converged to about 0.3% by its stress, with any steps made between relaxations in fixed cells.", "The space group and the ground state are the bulk crystal's, as are the sizes of the errors in the later notes, though their warnings about the method hold for the layer too.", "The remaining notes are on the crystal's structure and ground state.", "The gap in r²SCAN+rVV10 is typically 20 to 30% too narrow, by our tests."], "caution": "Some of these results are doubtful; see the notes after them.", "structure": {"free_layer": {"layer_group_in_its_standard_setting": "p-1", "cell": {"a": 8.806, "b": 13.767, "gamma": 88.08}, "columns": ["element", "x", "y", "height_Å"], "atoms": [["La", 0.9902, 0.8553, -0.526], ["La", 0.0098, 0.1447, 0.526], ["H", 0.5655, 0.3135, -4.071], ["H", 0.4267, 0.4118, -3.869], ["H", 0.9372, 0.8471, -3.393], ["H", 0.1062, 0.8199, -3.191], ["H", 0.6903, 0.2275, -2.414], ["H", 0.2188, 0.163, -2.126], ["H", 0.3164, 0.4614, -1.844], ["H", 0.7886, 0.529, -1.783], ["H", 0.562, 0.9345, -1.701], ["H", 0.0077, 0.6017, -0.708], ["H", 0.4512, 0.7412, -0.487], ["H", 0.5488, 0.2588, 0.487], ["H", 0.9923, 0.3983, 0.708], ["H", 0.438, 0.0655, 1.701], ["H", 0.2114, 0.471, 1.783], ["H", 0.6836, 0.5386, 1.844], ["H", 0.7812, 0.837, 2.126], ["H", 0.3097, 0.7725, 2.414], ["H", 0.8938, 0.1801, 3.191], ["H", 0.0628, 0.1529, 3.393], ["H", 0.5733, 0.5882, 3.869], ["H", 0.4345, 0.6865, 4.071], ["C", 0.4979, 0.3569, -3.362], ["C", 0.4486, 0.2046, -2.385], ["C", 0.6009, 0.1759, -2.324], ["C", 0.3371, 0.1385, -2.112], ["C", 0.641, 0.0781, -2.099], ["C", 0.8072, 0.0517, -1.977], ["C", 0.5568, 0.488, -1.944], ["C", 0.5297, 0.0098, -1.895], ["C", 0.3775, 0.0419, -1.85], ["C", 0.4053, 0.5122, -1.669], ["C", 0.6711, 0.5511, -1.606], ["C", 0.2534, 0.9764, -1.462], ["C", 0.3694, 0.6037, -1.129], ["C", 0.6325, 0.6422, -1.083], ["C", 0.4814, 0.6698, -0.873], ["C", 0.2125, 0.6346, -0.785], ["C", 0.7497, 0.7126, -0.725], ["C", 0.2503, 0.2874, 0.725], ["C", 0.7875, 0.3654, 0.785], ["C", 0.5186, 0.3302, 0.873], ["C", 0.3675, 0.3578, 1.083], ["C", 0.6306, 0.3963, 1.129], ["C", 0.7466, 0.0236, 1.462], ["C", 0.3289, 0.4489, 1.606], ["C", 0.5947, 0.4878, 1.669], ["C", 0.6225, 0.9581, 1.85], ["C", 0.4703, 0.9902, 1.895], ["C", 0.4432, 0.512, 1.944], ["C", 0.1928, 0.9483, 1.977], ["C", 0.359, 0.9219, 2.099], ["C", 0.6629, 0.8615, 2.112], ["C", 0.3991, 0.8241, 2.324], ["C", 0.5514, 0.7954, 2.385], ["C", 0.5021, 0.6431, 3.362], ["O", 0.005, 0.7966, -3.039], ["O", 0.3979, 0.2978, -2.668], ["O", 0.6037, 0.4023, -2.531], ["O", 0.8535, 0.9654, -2.185], ["O", 0.2478, 0.8907, -1.871], ["O", 0.8922, 0.1199, -1.631], ["O", 0.1086, 0.5692, -0.942], ["O", 0.7167, 0.8019, -0.751], ["O", 0.1509, 0.0121, -0.676], ["O", 0.8822, 0.6819, -0.38], ["O", 0.184, 0.7174, -0.369], ["O", 0.816, 0.2826, 0.369], ["O", 0.1178, 0.3181, 0.38], ["O", 0.8491, 0.9879, 0.676], ["O", 0.2833, 0.1981, 0.751], ["O", 0.8914, 0.4308, 0.942], ["O", 0.1078, 0.8801, 1.631], ["O", 0.7522, 0.1093, 1.871], ["O", 0.1465, 0.0346, 2.185], ["O", 0.3963, 0.5977, 2.531], ["O", 0.6021, 0.7022, 2.668], ["O", 0.995, 0.2034, 3.039]], "relaxed_in": "r²SCAN+rVV10"}, "bulk_crystal": {"cell": {"a": 8.878, "b": 8.755, "c": 12.609, "alpha": 82.04, "beta": 69.42, "gamma": 59.58}, "sites": [["La", "2i", 0.083, 0.2686, 0.0903], ["H", "2i", 0.0573, 0.0325, 0.3514], ["H", "2i", 0.0623, 0.5431, 0.2693], ["H", "2i", 0.13, 0.5068, 0.6008], ["H", "2i", 0.1578, 0.2379, 0.5591], ["H", "2i", 0.217, 0.9005, 0.9847], ["H", "2i", 0.261, 0.6095, 0.5158], ["H", "2i", 0.3463, 0.8674, 0.3893], ["H", "2i", 0.3896, 0.9331, 0.9382], ["H", "2i", 0.3832, 0.8325, 0.7808], ["H", "2i", 0.4508, 0.6868, 0.0349], ["H", "2i", 0.4975, 0.491, 0.6408], ["C", "2i", 0.1116, 0.9806, 0.6985], ["C", "2i", 0.1537, 0.647, 0.0591], ["C", "2i", 0.1814, 0.5608, 0.249], ["C", "2i", 0.2464, 0.6178, 0.1432], ["C", "2i", 0.2404, 0.4951, 0.523], ["C", "2i", 0.2583, 0.0288, 0.6714], ["C", "2i", 0.2624, 0.1647, 0.5996], ["C", "2i", 0.2667, 0.5302, 0.3293], ["C", "2i", 0.3259, 0.1262, 0.2389], ["C", "2i", 0.3375, 0.3875, 0.8387], ["C", "2i", 0.3916, 0.9345, 0.724], ["C", "2i", 0.3972, 0.6442, 0.1171], ["C", "2i", 0.4019, 0.2049, 0.583], ["C", "2i", 0.4251, 0.5443, 0.3015], ["C", "2i", 0.4564, 0.898, 0.3717], ["C", "2i", 0.4636, 0.0309, 0.2993], ["C", "2i", 0.4877, 0.6039, 0.1955], ["O", "2i", 0.0301, 0.0154, 0.6214], ["O", "2i", 0.0721, 0.9101, 0.787], ["O", "2i", 0.0689, 0.5625, 0.0673], ["O", "2i", 0.1562, 0.7539, 0.9815], ["O", "2i", 0.1625, 0.1511, 0.2834], ["O", "2i", 0.1856, 0.4855, 0.4333], ["O", "2i", 0.2164, 0.498, 0.7947], ["O", "2i", 0.2588, 0.9857, 0.9862], ["O", "2i", 0.3204, 0.2782, 0.9106], ["O", "2i", 0.3764, 0.1799, 0.1411], ["O", "2i", 0.4103, 0.3451, 0.5231]], "relaxed_in": "r²SCAN+rVV10", "starting_structure": "a measured one from the Crystallography Open Database"}}, "values": {"exfoliation_energy_meV_per_Å2": 22.9, "exfoliation_energy_meV_per_atom": 36, "exfoliation_energy_without_relaxing_the_layer_meV_per_Å2": 30.9, "layer_band_gap_eV": 3.15, "layer_gap_is_direct": null, "layer_least_direct_gap_eV": 3.17, "layer_least_direct_gap_at": "k = (0.5, 0)", "layer_band_gap_hse06_eV": 3.96, "layer_ionisation_energy_eV": 5.94, "layer_electron_affinity_eV": 2.79, "layer_magnetic_order": "none", "layer_thickness_between_outermost_nuclei_Å": 8.14, "layer_strain_when_freed_percent": {"least": -4.6, "greatest": -0.1}, "layer_spacing_in_the_crystal_Å": 6.22, "shortest_contact_between_layers_Å": 1.63}, "ground_state": {"method": "r²SCAN+rVV10", "program": "dft", "energy_above_hull_meV_per_atom": 184, "magnetic_order": "none"}, "notes_on_the_results": {"notes": ["The layer changes its shape when it's freed, with atoms moving by up to 0.9 Å.", "The layer's gap comes out indirect, with its valence top at k = (0, 0.5) and its conduction bottom at k = (0.5, 0), but by under 0.1 eV, too little for the method to settle.", "In HSE06, by the DFT code, at the same positions and without spin–orbit coupling, the layer's gap is 3.96 eV, direct or nearly so. The crystal's gap in HSE06 is 4.08 eV."]}, "run_times": {"this_property": ["r²SCAN+rVV10 single point, 11 runs (80 atoms): from 22 s (30 k-points) to 66 s (6 k-points, cell with vacuum) on 16 vCPUs (Intel Xeon), summing to 6.1 min.", "r²SCAN+rVV10 relaxation in a fixed cell, 10 runs (80 atoms): from 54 s (30 k-points, 10 steps) to 4.3 min (6 k-points, cell with vacuum, 26 steps) on 16 vCPUs (Intel Xeon), summing to 20 min.", "r²SCAN+rVV10 single point with band energies, 2 runs (80 atoms, 6 k-points, cell with vacuum): 98 s (bands at 47 k-points) and 1.8 min (bands at 43 k-points) on 16 vCPUs (Intel Xeon).", "HSE06 single point with band energies, 2 runs (80 atoms): 41 s (2 k-points, bands at 2 k-points, cell with vacuum) and 59 s (12 k-points, bands at 3 k-points) on 32 vCPUs (Intel Xeon).", "Together these used 8.7 vCPU-hours."]}}